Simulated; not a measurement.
{"formula": "Ag2Al2SeS3", "space_group": "C2", "property": "point defect", "of": {"defect": "Sr on Ag's site"}, "method": {"name": "r²SCAN supercell at one k-point, searched from several starting structures in PBEsol, corrected for its size, and set against HSE06's band edges", "program": "VASP 6.6.1, with our DFT code for the band edges and the permittivity, and pydefect 0.10.1 for the correction", "known_error": "Twenty donors' levels were 0.15 eV from measured ones on average, but the seven deeper than 0.1 eV were 0.4 off and the worst 1.4; formation energies were 0.5 eV off for Schottky and Frenkel pairs, nearly all in halides, and a like calculation of neutral oxygen vacancies was 0.8 eV off."}, "notes": ["Charges from +1 to −1 were calculated, in a supercell of 48 atoms whose images lie 10.5 Å apart. There, at one mean-value k-point, away from Γ, VASP relaxed nine defect structures with PBEsol, and then, with r²SCAN, the best at each charge that the defect held. A relaxation stops, often at its first step in the second functional, once it is predicted to gain under 4 meV more in the first or 8 meV in the second, and that gain is counted. One that runs out of steps may have up to 50 meV left. The size correction (after Kumagai and Oba) uses a static permittivity of 7.7 to 8.0 by axis.", "The remaining notes are on the crystal's structure and ground state.", "r²SCAN puts Cu's and Ag's filled d levels too high, so such a compound's gap is typically 0.6 to 1.1 eV too narrow, and can close."], "caution": "Some of these results are doubtful; see the notes after them.", "structure": {"cell": {"a": 11.923, "b": 5.751, "c": 5.847, "beta": 118.53}, "sites": [["Ag", "4c", 0.1339, 0, 0.871], ["Al", "4c", 0.127, 0.5177, 0.3822], ["Se", "2a", 0, 0.2957, 0], ["S", "2b", 0, 0.7198, 0.5], ["S", "4c", 0.2508, 0.267, 0.7026]], "relaxed_in": "r²SCAN", "starting_structure": "a calculated one from the Open Quantum Materials Database"}, "values": {"host_band_gap_eV": 2.91, "stable_charges": [1, 0], "transition_levels": [{"charges": "+1/0", "above_valence_band_eV": 2.86, "below_conduction_band_eV": 0.05, "kind": "shallow donor"}], "formation_energy_with_fermi_level_at_valence_band_top_eV": {"+1": 0.02, "0": 2.88, "-1": 6.18}, "formation_energy_with_fermi_level_in_mid_gap_eV": 1.48, "growth_for_these_energies": {"favours_the_defect": "most", "chemical_potentials_from_elements_at_0_K_eV": {"Sr": -4.61, "Ag": 0.0}, "in_equilibrium_with": ["elemental Ag", "solid AgAlSe₂ from the Materials Project", "solid SrAl₂S₄ from the Materials Project"]}}, "ground_state": {"method": "r²SCAN", "program": "our DFT code", "energy_above_hull_meV_per_atom": 3, "magnetic_order": "none"}, "notes_on_the_results": {"notes": ["Aligned by the mean electrostatic potential, HSE06's valence-band top lies 0.52 eV below r²SCAN's, and its conduction-band bottom 0.11 eV above r²SCAN's, whose gap is 2.29 eV with the supercell's settings. Unless it is said below, a deep level stays put while those edges move, so its depth changes by that edge's shift.", "The level (+1/0) is shallow: no deeper state of its electron was found by a search that began in PBEsol, and a hydrogen-like model with a calculated band mass of 0.23 free-electron masses binds it by roughly 0.051 eV. No negative state was found to be stable in the gap (though the crossing (+1/−1) lies only 0.17 eV inside the conduction band).", "At a charge of +1, it has 3 S at 2.81 to 2.84 Å and 1 Se at 2.99 Å, where Ag had 3 S at 2.57 Å and 1 Se at 2.68 Å, and lies 0.3 Å off the site.", "At a charge of −1 it or the atoms near it can rearrange, but the best such structure that was found misses being stable by 0.39 eV where it comes nearest: it has 3 S at 2.84 to 2.89 Å, 1 Se at 2.90 Å and 1 Ag at 3.02 Å, where Ag had 3 S at 2.57 Å and 1 Se at 2.68 Å, and lies 0.3 Å off the site, and one Ag atom has moved 1.1 Å towards the defect's site.", "These energies put the crystal 3 meV per atom above its competing phases of other formulas, which is within the functional's error, so it is taken as level with them, which narrows the chemical potentials' range or fixes them.", "At a charge of −1 the extra electrons spread widely from each of the search's usual starting structures that settled in PBEsol, whose conduction band lies too low. So four distorted starting structures were relaxed again at a k-point where that band lies 0.70 eV higher. The lowest structure that kept those electrons localised was relaxed in r²SCAN at the usual k-point, and kept them there too.", "Only the nearest neighbours are listed, so longer bonds may be left out. HSE06 often makes so wide a gap too narrow, by a few tenths of an eV or, in the widest, by over 2 eV, so levels may lie further from one edge or both than is given, and one just inside the true gap may be missed. The edges' error also passes into the formation energies of charged states, and of those with a shallow or localised carrier."]}, "run_times": {"this_property": ["Our DFT code, r²SCAN single point (8 atoms, 60 k-points): 9 s on 4 vCPUs (AMD EPYC).", "Our DFT code, HSE06 single point with band energies (8 atoms, 60 k-points, bands at 3 k-points): 57 s on 16 vCPUs (AMD EPYC).", "Our DFT code, r²SCAN single point with band energies (8 atoms, 5×5×5 k-mesh, bands at 4 k-points): 13 s on 4 vCPUs (AMD EPYC).", "Our DFT code, r²SCAN DFPT Γ-point phonons, permittivity and Born charges with their ground state (8 atoms, 96 k-points, further k-points of its own for the field's response): 37 s on 16 vCPUs (AMD EPYC).", "pydefect, finite-size charge corrections, 9 runs: 2 to 3 s each on 4 vCPUs (AMD EPYC), summing to 19 s.", "Its runs, timed or not, include those on the perfect crystal, and any on an element, but not those behind its hull of competing phases."]}}